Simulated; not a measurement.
{"formula": "BaIn4Se7", "space_group": "Pmn2_1", "property": "orbital make-up of the electronic states", "method": {"name": "r²SCAN+rVV10, with Löwdin's projections of the states", "program": "our DFT code", "known_error": "In our tests on 61 crystals, our DFT code and VASP agreed within 0.05 eV on a centre and 1 point on a share nine times in ten, but another choice of orbitals often changes a share by 10 to 60% of itself, and typically moves a centre by 0.1 eV, or by 0.3 for an early metal's d and 0.7 for a metal's p."}, "notes": ["Our DFT code projects the states on free atoms' orbitals, made orthogonal by Löwdin's method, and our own script averages over energy, so counts and shares are approximate.", "A shell's centre is the mean energy of the middle 80% of its filled states, over all its element's atoms, and its marks are the means around their 10% and 90% points. Its count includes its share of the bonds, so a formally empty shell has one too.", "Energies are from the valence-band top, and states are counted down to −17 eV. A shell may have gaps between its marks, so its centre is a mean and needn't be a level. Weight in a distant band can pull a mark far out, and the centre too.", "The shares of the highest filled and the lowest empty state are means over any states that are degenerate with them. Those within 0.3 eV can differ, since a flatter band nearby can outweigh that state.", "The rest of the states lies in shells that aren't named, such as most elements' outer s, or in no orbital, as between the atoms. Most metals' empty p shells aren't projected on, so their neighbours' counts and shares take in part of that weight.", "The empty d shell of Ba is projected on for the shares, and not for the counts.", "The d shell of Ba is wide enough to take in part of the neighbours' states, so its weight in the filled states can be too high.", "These states are calculated without spin–orbit coupling, which would split Ba 5p, In 5p and Se 4p.", "The remaining notes are on the crystal's structure and ground state.", "The gap in r²SCAN+rVV10 is typically 20 to 30% too narrow, by our tests."], "structure": {"cell": {"a": 16.298, "b": 6.844, "c": 6.39}, "sites": [["Ba", "2a", 0, 0.1301, 0], ["In", "4b", 0.1191, 0.6643, 0.3663], ["In", "4b", 0.2485, 0.1834, 0.3778], ["Se", "2a", 0, 0.8841, 0.4856], ["Se", "4b", 0.1052, 0.3043, 0.4721], ["Se", "4b", 0.1078, 0.694, 0.9623], ["Se", "4b", 0.2357, 0.1926, 0.9638]], "relaxed_in": "r²SCAN+rVV10", "starting_structure": "a calculated one from the Alexandria database"}, "values": {"filled_shells": {"Ba 5p": {"electrons_per_atom": 6.0, "centre_eV": -13.09, "lower_mark_eV": -13.3, "upper_mark_eV": -12.5}, "In 5s": {"electrons_per_atom": 1.0, "centre_eV": -5.82, "lower_mark_eV": -12.5, "upper_mark_eV": -3.5}, "In 5p": {"electrons_per_atom": 1.6, "centre_eV": null, "lower_mark_eV": null, "upper_mark_eV": -1.3}, "Se 4p": {"electrons_per_atom": 4.6, "centre_eV": -1.98, "lower_mark_eV": -4.7, "upper_mark_eV": -0.5}}, "shares_within_0.3_eV_of_the_valence_band_top_percent": {"Se 4p": 90, "Ba 5d": 3, "In 5p": 3, "In 5s": 1, "the rest": 3}, "shares_within_0.3_eV_of_the_conduction_band_bottom_percent": {"In 5s": 35, "Se 4p": 33, "In 5p": 3, "Ba 5d": 2, "the rest": 27}, "shares_of_the_highest_filled_state_percent": {"Se 4p": 92, "In 5p": 2, "Ba 5d": 2, "the rest": 4}, "shares_of_the_lowest_empty_state_percent": {"In 5s": 34, "Se 4p": 28, "In 5p": 1, "the rest": 36}}, "ground_state": {"method": "r²SCAN+rVV10", "program": "our DFT code", "energy_above_hull_meV_per_atom": 34, "magnetic_order": "none"}, "notes_on_the_results": {"notes": ["Part of In 5p lies far down, among the s bands, which pull its lower mark down to −12.6 eV, and can pull its centre too, which comes out at −5.09 eV, so neither is given as a value.", "The highest energy at which Ba 5p holds most of the states is −12.90 eV, with no empty range between that and the next filled states."]}, "run_times": {"this_property": ["Our DFT code, r²SCAN+rVV10 single point with density of states, 2 runs (24 atoms, 48 k-points, 288-point k-mesh for the density of states): 3.6 to 4.4 min each on 16 vCPUs (AMD EPYC).", "Of these, the runs added for the analysis of the shells (methods run: r²SCAN+rVV10) used 58 vCPU-minutes.", "Of these, the runs added for the analysis of the band edges (methods run: r²SCAN+rVV10) used 70 vCPU-minutes.", "A calculation may also rest on runs that weren't added for it."]}}